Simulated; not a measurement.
{"formula": "Sc2Se3", "space_group": "C2/c", "property": "spin–orbit splittings at the band edges", "method": {"name": "r²SCAN with spin–orbit coupling", "program": "dft", "known_error": "In our tests on 11 semiconductors with no atom heavier than tellurium, r²SCAN's split-off energies were typically 5% under the measured ones (in Carrier and Wei, arXiv:cond-mat/0403409), while its gaps are usually too narrow, and its spin splittings have had only one test against measurement (Sakano et al., arXiv:1205.3005)."}, "notes": ["The bands, and so the gap, were made self-consistent with spin–orbit coupling, with no atom moved.", "The crystal has an inversion, which with time reversal keeps every level twofold, so no band's spins are split.", "Coordinates of k are in the reciprocal axes of the conventional cell."], "caution": "The crystal's structure or ground state is in some doubt; see the notes after the results.", "structure": {"cell": {"a": 6.744, "b": 11.489, "c": 6.634, "beta": 109.78}, "sites": [["Sc", "4e", 0, 0.2464, 0.25], ["Sc", "4e", 0, 0.5876, 0.25], ["Se", "4c", 0.25, 0.25, 0], ["Se", "8f", 0.2371, 0.4135, 0.5006]], "relaxed_in": "r²SCAN", "starting_structure": "a calculated one from the Alexandria database"}, "values": {"r²SCAN_gap_without_the_coupling_eV": 0.93, "r²SCAN_gap_with_the_coupling_eV": 0.81, "valence_top_at": "Γ", "conduction_bottom_at": "zone-boundary point k = (0, 1, 0)", "valence_split_off_energy_eV": 0.42, "valence_spin_splitting_meV": 0, "valence_spin_splitting_coefficient_α_eV_Å": 0, "conduction_spin_splitting_meV": 0, "conduction_spin_splitting_coefficient_α_eV_Å": 0}, "measured": ["Measured on Sc2Se3 (Fddd): band gap 2.13 eV."], "ground_state": {"method": "r²SCAN", "program": "dft", "energy_above_hull_meV_per_atom": 35, "magnetic_order": "none"}, "notes_on_the_results": {"notes": ["Without the coupling, the valence edge at Γ has three levels within 133 meV. With it, the second pair of levels there lies 77 meV lower than the first, and the third 468 meV lower. That fits one threefold level which the crystal field has split, with a split-off energy of 419 meV, though the levels' orbitals weren't examined.", "Without the coupling, the conduction edge isn't a threefold level that lies clear of the other bands, so it gets no split-off energy.", "The remaining notes are on the crystal's structure and ground state.", "The crystal lies 35 meV per atom above another structure of this formula, one from the Materials Project in space group Fddd.", "At its size, the gap in r²SCAN is typically 20 to 40% too narrow, by our tests, and can be under half the real one."]}, "run_times": {"this_property": ["r²SCAN+SOC single point with band energies (10 atoms, 4×4×4 k-mesh, with a search for the band edges over many further k-points): 17 s on 16 vCPUs (AMD EPYC)."]}}